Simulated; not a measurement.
{"formula": "Y3Ga2", "space_group": "P4/mbm", "property": "plasma frequency and Fermi velocity", "method": {"name": "r²SCAN", "program": "The DFT code and BoltzTraP2 26.3.1", "known_error": "In our tests on 28 metals, its plasma frequencies missed the measured ones by 13% in the median and were mostly too high, most of all in the magnets Fe and FeSn, at 1.7 and 2.6 times the measured."}, "notes": ["BoltzTraP2 interpolated the bands from 96 irreducible k-points. The sums over the Fermi surface are at 300 K, without spin–orbit coupling. The plasma frequency is Drude's, unscreened. All electrons are taken to have one mean free path λ, which isn't calculated. Correlations that make electrons heavier are left out."], "caution": "The crystal's structure or ground state is in some doubt; see the notes after the results.", "values": {"plasma_frequency_eV": 2.2, "rms_fermi_velocity_1e5_m_per_s": 2.49, "resistivity_times_mean_free_path_1e-16_ohm_m2": 27.5, "lowest_plasma_frequency_eV": 1.9, "highest_plasma_frequency_eV": 2.7, "resistivity_times_mean_free_path_along_best_axis_1e-16_ohm_m2": 19.2, "resistivity_times_mean_free_path_along_worst_axis_1e-16_ohm_m2": 35.1}, "structure": {"cell": {"a": 7.697, "c": 4.287}, "sites": [["Y", "2a", 0, 0, 0], ["Y", "4h", 0.1752, 0.6752, 0.5], ["Ga", "4g", 0.3814, 0.8814, 0]], "relaxed_in": "r²SCAN", "starting_structure": "a calculated one from the Alexandria database"}, "ground_state": {"method": "r²SCAN", "program": "dft", "energy_above_hull_meV_per_atom": 30, "magnetic_order": "none"}, "notes_on_the_results": {"notes": ["The plasma frequency is 1.90 eV in the ab plane and 2.70 along c, with a root mean square of 2.20. On their own k-mesh, these sums have 0.76 states per eV and atom at the Fermi level.", "The resistivity times λ is 35.1 × 10⁻¹⁶ Ω m² in the ab plane and 19.2 along c, with a harmonic mean of 27.5.", "The remaining notes are on the crystal's structure and ground state.", "The crystal lies 30 meV per atom above another structure of this formula, one from the Materials Project in space group I4/mcm."]}, "run_times": {"this_property": ["r²SCAN single point with band energies (10 atoms, 225 k-points, bands at 42 k-points): 26 s on 4 vCPUs (Intel Xeon).", "r²SCAN single point with band energies, 2 runs (10 atoms, 225 k-points): 13 s (bands at 96 k-points) and 16 s (bands at 320 k-points) on 16 vCPUs.", "BoltzTraP2, band interpolation and Boltzmann transport, 2 runs (10 atoms): 3 s (8 bands, 42 irreducible k-points) and 4 s (10 bands, 96 irreducible k-points) on 4 vCPUs (AMD EPYC).", "Together these used 9.9 vCPU-minutes."]}}